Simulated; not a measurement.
{"formula": "LiAgNp2O2Te2", "space_group": "P-4m2", "property": "effective masses", "method": {"name": "r²SCAN without spin–orbit coupling or phonons, as the bare bands' conductivity masses, averaged over each edge's carriers at 300 K", "program": "The DFT code and BoltzTraP2 26.3.1"}, "notes": ["A carrier's mass is the harmonic mean over directions.", "The distance to the next band is the least at one k-point, among the states within 0.1 eV of the edge.", "The masses are averaged over magnetic domains.", "The moments are held in their order, which a real crystal may have lost at 300 K. Another order, even of nearly the same energy, can halve or double a heavy mass.", "The magnetic cell is 4 times as large as the crystal's primitive cell. That folds the bands, so the next band can be the same one, brought from another wavevector.", "In reality an actinide's 5f bands are much changed by spin–orbit coupling and by correlation, which are left out, so the figures for any edge that is made of them are only a rough guide.", "The remaining notes are on the crystal's structure and ground state.", "A partly filled 5f shell has several states in r²SCAN, and a calculation can end in one that is up to 0.1 eV per atom above the lowest, with another gap and another ranking of the magnetic orders.", "The ground state's moments on neptunium are the spins alone, without the orbital moments that spin–orbit coupling brings. The real moments on neptunium, and their order, may be quite different, or they may vanish.", "r²SCAN puts the filled 5f levels of neptunium too high and the empty ones too low, so the real gap may be much wider than r²SCAN's.", "With spin–orbit coupling a gap in r²SCAN is usually too narrow, so it needn't be nearer the real one than the gap without.", "r²SCAN can choose the wrong magnetic order, or give one to a crystal that really has none."], "caution": "Some of these results are doubtful; see the notes after them.", "values": {"electron_mass_mₑ": 2.9, "electron_masses_by_direction_mₑ": {"in the ab plane": 4.1, "along c": 1.9}, "electron_density_of_states_mass_mₑ": 5.9, "effective_density_of_conduction_states_at_300_K_per_cm3": 3.6e+20, "distance_to_the_next_conduction_band_of_its_spin_eV": 0.0, "hole_mass_mₑ": 4.0, "hole_masses_by_direction_mₑ": {"in the ab plane": 3.0, "along c": 11}, "hole_density_of_states_mass_mₑ": 3.3, "effective_density_of_valence_states_at_300_K_per_cm3": 1.5e+20, "distance_to_the_next_valence_band_of_its_spin_eV": 0.0}, "structure": {"cell": {"a": 4.138, "c": 9.802}, "sites": [["Li", "1a", 0, 0, 0], ["Ag", "1b", 0.5, 0.5, 0], ["Np", "2g", 0, 0.5, 0.3803], ["O", "1c", 0.5, 0.5, 0.5], ["O", "1d", 0, 0, 0.5], ["Te", "2g", 0, 0.5, 0.8046]], "relaxed_in": "r²SCAN", "starting_structure": "a calculated one from the Open Quantum Materials Database"}, "ground_state": {"method": "r²SCAN", "program": "dft", "energy_above_hull_meV_per_atom": 13, "magnetic_order": "antiferromagnetic"}, "notes_on_the_results": {"notes": ["The gap of these bands, 1.34 eV, is well under HSE06's, 2.38, so their edges may be other states than the real ones, or have other shapes.", "The remaining notes are on the crystal's structure and ground state.", "The ground state's band edges weren't searched for again with spin–orbit coupling, so its gap with that may be too wide."], "on_the_method": {"known_error": "We have no test on magnets or on bands as narrow as its holes', whose masses depend strongly on the functional, and whose real carriers often hop as small polarons."}}, "run_times": {"this_property": ["r²SCAN single point with band energies, 6 runs (32 atoms, 64 k-points, spin-polarised): from 8.6 min (bands at 1 k-point) to 31 min (bands at 320 k-points) on 16 vCPUs, summing to 98 min.", "BoltzTraP2, band interpolation and Boltzmann transport (32 atoms, 56 bands, 403 irreducible k-points): 10 s on 4 vCPUs (AMD EPYC).", "Together these used 26 vCPU-hours."]}}